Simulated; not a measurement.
{"title": "Co-reactant's ligand exchange, on α-cristobalite SiO₂(101) with 4.9 single silanols per nm²: first Pd(acac)₂ binds at O–H and loses acac as Hacac; and in this step N₂H₄ replaces the grafted group's acac with NHNH₂, releasing Hacac", "sort": "co-reactant's ligand exchange", "process": "Steps of this sort occur in a co-reactant's half-cycle of atomic layer deposition. These molecules and this surface are one of many combinations that were calculated for comparison, and need not be a working process.", "equation": "O–Pd(acac)* + N₂H₄ → O–Pd(NHNH₂)* + Hacac", "notation": "A star marks what is bound to the surface. The atoms before a grafted atom count the surface's hydrogens that its ligands have taken, and it may be bonded to more. acac is acetylacetonato.", "surface": "α-cristobalite SiO₂(101) with 4.9 single silanols per nm², carrying the product of O–H* + Pd(acac)₂ → O–Pd(acac)* + Hacac. Its Pd atom is bonded to one O and one OH of the face's own", "molecules": ["Pd(acac)₂, bis(acetylacetonato)palladium", "N₂H₄, hydrazine", "Hacac, acetylacetone (enol)"], "series": [{"series": "on α-cristobalite SiO₂(101) with 4.9 single silanols per nm²: first M(acac)₂ binds at O–H and loses acac as Hacac; and in this step N₂H₄ replaces the grafted group's acac with NHNH₂, releasing Hacac", "what_changes": "the central atom M", "here": "Pd"}, {"series": "on α-cristobalite SiO₂(101) with 4.9 single silanols per nm²: first PdL₂ binds at O–H and loses L as HL; and in this step N₂H₄ replaces the grafted group's L with NHNH₂, releasing HL", "what_changes": "the ligand L", "here": "acac"}, {"series": "on α-cristobalite SiO₂(101) with 4.9 single silanols per nm²: first Pd(acac)₂ binds at O–H and loses acac as Hacac; and in this step HY replaces the grafted group's acac with Y, releasing Hacac", "what_changes": "the molecule HY", "here": "N₂H₄"}], "method": {"slab": "The slab was cut from the bulk crystal, with two sheets of tetrahedra. Its lowest layers are held at the bulk's places, and their cut bonds are capped with H. Its top was annealed with the learned potential PET-MAD-S 1.6, and r²SCAN+rVV10 then chose among several forms. The cell has r²SCAN+rVV10's own lattice constants. For this record DFT relaxed all but the 40 held atoms of the slab's 126 (PdSi₃₂C₅H₂₂O₆₆), in a periodic cell of 12.86 by 12.86 Å at 99° (1.63 nm²) that is 25 Å high. Any DFT that went into making the slab beforehand, as for its lattice constants, was done in our DFT code, another plane-wave PAW code.", "dft": "Plane-wave PAW DFT in VASP 6.6.1, with a cutoff of 500 eV, the Γ point alone, Gaussian smearing of 0.01 eV and a dipole correction. Each gas is one molecule in a box, at the same cutoff. The PAW datasets are VASP's C_GW_new, H_GW, N_GW_new, O_GW_new, Pd_sv_GW and Si, whose projectors are applied in real space on slabs. Structures were converged on r²SCAN+rVV10's own forces, to 0.03 eV/Å unless a doubt says otherwise, by our optimiser, in which a learned potential only chooses the next point. Each energy is then a single point from a fresh start, with its total moment held at a whole number. Where a closed shell on a slab had orbitals that polarise easily, or a narrow gap, a start with opposed moments was tried too, and a triplet if that won, if the gap was narrow or, in r²SCAN+rVV10, if one atom had filled and empty levels close together. A molecule with a small gap was tried at other total moments. Other methods began from r²SCAN+rVV10's moments, and on a slab kept an open shell's total. The lowest state is given, and that search can miss a lower one. The values in HSE06-D3(BJ), rev-vdW-DF2 and RPBE are such single points on r²SCAN+rVV10's structures, and not those methods' own minima or saddles. RPBE has no dispersion term, so can put a state that dispersion binds, as it does a large adsorbed molecule, far too high. Short launches in RPBE start each run, seed its spins, and print the charges of r²SCAN+rVV10's orbitals, which they then hold still. Their energies and forces, of which VASP can warn, aren't used.", "search": "Paths were searched with the potential PET-MAD (PET-MAD-S 1.6, learned from r²SCAN without spin), with D3(BJ) added. From 6 choices of reacting atoms it relaxed 279 poses with the bonds half made, tried to climb from 39 of them to saddles, and drove the bonds from 20 other starts, and found 9 paths, repeats included. The choices were of these sorts: at the grafted Pd, with the molecule's hydrogen going straight to the acac; at the grafted Pd, with the molecule's proton passed on by an OH bonded to one Si; at the grafted Pd, with the molecule's proton passed on by an OH bonded to one Pd and one Si. A second learned potential made 187 further searches for saddles and relaxed 200 poses of the adsorbed gas. The path that is given began as the second potential's proposal. 5 of the lowest paths were then tried in DFT. The record gives one that runs downhill from the gas if there is one, and otherwise the lowest, preferring those without side reactions. Each saddle has a negative curvature in DFT, and was followed down on both sides. A lower path, or another reaction altogether, may exist. Any barrier between the gas and the path's start wasn't searched for in DFT.", "clusters": "A value “on a cluster” is the slab's in HSE06-D3(BJ), plus the named method's less HSE06-D3(BJ)'s on C5H16N2O4PdSi, which is cut from each structure around the reacting atoms, with H on its 4 cut bonds. A gas is its own cluster. Those runs are PySCF's, all-electron and scalar-relativistic (X2C), with density fitting and no counterpoise correction. The functionals are in x2c-TZVPPall with added diffuse functions, and the VV10 and rVV10 terms are evaluated on densities that were converged without them. Whatever the cluster leaves out, such as most of a molecule's binding by dispersion, stays the hybrid's. As a test of the cut, the change from r²SCAN+rVV10 to HSE06-D3(BJ) in the barrier differs by 0.06 eV between cluster and slab, or 3% of that value. In six other cases, ωB97M-V's values on a cluster lay a mean 0.07 eV (6%) from its values on the whole slab in our DFT code, mostly binding more, and 0.19 eV (25%) for one adsorption.", "zero_point_terms": "They are harmonic, from the vibrations of 14 atoms at and around the reacting bonds, with all the others held. Each is for r²SCAN+rVV10's own states, and needn't suit a method whose value is between others. None is given for a value whose free molecule isn't wholly among those atoms. DFT's are from central differences of 0.03 Å, which soften the turning of an X–H, so that a free H₂'s or HF's reads up to about 200i cm⁻¹. "}, "known_errors": ["This sort of step missed our check against measurements. Against 4 measured apparent activation energies, of silanes with silica's OH and of water with Al–CH₃, with zero-point terms added, r²SCAN+rVV10 was off by 0.27 eV on average (31% of their mean size), and too low in 2. On the same structures the error was 0.26 eV (30%) in HSE06-D3(BJ), 0.28 eV (33%) in rev-vdW-DF2, 0.48 eV (56%) in RPBE. Of 5 differences over 0.3 eV between those cases, r²SCAN+rVV10 had the right sign in 3, and was off by 0.45 eV (55%) on average. One reference was measured in supercritical CO₂, and one is our slope through two measured rates. No barrier of a metal precursor, or on a nitride, was checked. As a rough test of energies, one molecule's ligand exchanges in r²SCAN+rVV10 released this share of a whole cycle's measured heat, which includes the film's condensation: 72% for Al₂O₃. These checks, and any counts of repeated searches, are from calculations in our DFT code, another code. On our DFT code's structures for 81 cases, VASP's barriers and energies differed from that code's by a mean 0.016 eV in r²SCAN+rVV10 (1.4% of their mean size), by 0.009 eV or less in HSE06-D3(BJ) and RPBE (under 1%), and by 0.031 eV in rev-vdW-DF2 (3%). In the 38 quickest of 64 cases that were repeated whole, r²SCAN+rVV10's values differed by a median 0.013 eV (1%). But three of those searches ended with another path or site, and had values up to fourfold, or 1.5 eV, apart.", "In 97 random steps of this kind, searched with one potential, a second search with twice the tries found a path more than 0.1 eV lower, or one with no barrier, in 16, where barriers averaged 0.9 eV. Three slower ones hadn't ended, and neither search can find a mechanism that wasn't among its routes.", "In our DFT code, a finer k-mesh moved barriers and reaction energies by under 0.01 eV on average (under 1%), and by 0.17 eV at most.", "Energies are electronic ones, extrapolated to no smearing, with no zero-point, thermal or entropy terms and no spin–orbit coupling. They hold for this slab and coverage, and the slab's size wasn't varied for this case."], "doubts": ["Some of these results are doubtful; see the notes after them."], "reacting_bonds": {"site_and_mechanism": "at the grafted Pd, with the molecule's hydrogen going straight to the acac", "bonds_to_form": ["H129–O119", "Pd112–N127"], "bonds_to_break": ["N127–H129"], "bonds_free_to_break_or_stay": ["Pd112–O115", "Pd112–O119"]}, "outcome": "One saddle was found on the path. The path's largest rise is from the adsorbed complex to the products apart.", "values": [{"quantity": "barrier", "definition": "The energy of the saddle less that of the adsorbed complex. The path itself starts 0.14 eV above the latter, and no barrier between those two was calculated.", "eV": {"r²SCAN+rVV10": 1.63, "HSE06-D3(BJ)": 1.61, "rev-vdW-DF2": 1.52, "RPBE": 1.52, "ωB97M-V on a cluster": 1.68}, "agreement": "The slab's 3 methods with dispersion span 0.11 eV, or 7% of r²SCAN+rVV10's value.", "zero_point_term_to_add_eV": {"r²SCAN+rVV10": -0.1}}, {"quantity": "saddle's energy from the gas", "definition": "The energy of the saddle less that of the reactants apart. It's negative where the saddle lies below the gas's level.", "eV": {"r²SCAN+rVV10": -0.18, "HSE06-D3(BJ)": -0.11, "rev-vdW-DF2": -0.26, "RPBE": 0.38, "ωB97M-V on a cluster": 0.02}, "agreement": "The slab's 3 methods with dispersion agree on the sign, and span 0.15 eV, or 83% of r²SCAN+rVV10's value. RPBE, without dispersion, has the opposite sign to r²SCAN+rVV10.", "zero_point_term_to_add_eV": {"r²SCAN+rVV10": 0.03}}, {"quantity": "reverse barrier", "definition": "The energy of the saddle less that of the path's end.", "eV": {"r²SCAN+rVV10": 0.01, "HSE06-D3(BJ)": 0.0, "rev-vdW-DF2": -0.01, "RPBE": -0.01, "ωB97M-V on a cluster": 0.01}, "agreement": "The slab's 3 methods with dispersion lie on both sides of zero, and span 0.02 eV.", "zero_point_term_to_add_eV": {"r²SCAN+rVV10": -0.03}}, {"quantity": "largest rise", "definition": "Each method's own largest rise from one state to a later one, between the reactants and the products, among the states that it calculated. In r²SCAN+rVV10 it's from the adsorbed complex to the products apart.", "eV": {"r²SCAN+rVV10": 2.77, "HSE06-D3(BJ)": 2.78, "rev-vdW-DF2": 2.38, "RPBE": 1.53, "ωB97M-V on a cluster": null}, "agreement": "The slab's 3 methods with dispersion span 0.40 eV, or 14% of r²SCAN+rVV10's value."}, {"quantity": "adsorption energy", "definition": "The energy of the adsorbed complex less that of the reactants apart. It's negative where the gas binds. The value includes a change of the surface's own, in which O105–Pd112 parted. Only places near the reacting sites were searched.", "eV": {"r²SCAN+rVV10": -1.81, "HSE06-D3(BJ)": -1.72, "rev-vdW-DF2": -1.78, "RPBE": -1.14, "ωB97M-V on a cluster": -1.66}, "agreement": "The slab's 3 methods with dispersion agree on the sign, and span 0.09 eV, or 5% of r²SCAN+rVV10's value. RPBE, without dispersion, has the same sign as r²SCAN+rVV10.", "zero_point_term_to_add_eV": {"r²SCAN+rVV10": 0.13}}, {"quantity": "reaction energy", "definition": "The energy of the products apart less that of the reactants apart. It's negative where the step releases energy. The surface after was relaxed from this path's end, and may not be in its lowest form.", "eV": {"r²SCAN+rVV10": 0.96, "HSE06-D3(BJ)": 1.06, "rev-vdW-DF2": 0.61, "RPBE": 0.12, "ωB97M-V on a cluster": null}, "agreement": "The slab's 3 methods with dispersion agree on the sign, and span 0.45 eV, or 47% of r²SCAN+rVV10's value. RPBE, without dispersion, has the same sign as r²SCAN+rVV10."}, {"quantity": "reaction energy to the lowest product found", "definition": "The same equation's energy, to the lowest product of a separate search over sites and conformers, which a learned potential proposed and DFT relaxed. No path to that product was calculated. This case's series take this value. Its route or site, before it relaxed: at the grafted Pd, with the molecule's proton passed on by an OH bonded to one Si. In it O100 is bonded to H129 and Si76; Pd112 is bonded to N128, N127, O98 and O105; N127 is bonded to H130, N128 and Pd112; H129 is bonded to O100.", "eV": {"r²SCAN+rVV10": 0.29, "HSE06-D3(BJ)": 0.23, "rev-vdW-DF2": 0.15, "RPBE": -0.13}, "agreement": "The slab's 3 methods with dispersion agree on the sign, and span 0.14 eV, or 48% of r²SCAN+rVV10's value. RPBE, without dispersion, has the opposite sign to r²SCAN+rVV10."}, {"quantity": "reaction energy before anything leaves", "definition": "The energy of the path's end less that of the reactants apart.", "eV": {"r²SCAN+rVV10": -0.19, "HSE06-D3(BJ)": -0.11, "rev-vdW-DF2": -0.25, "RPBE": 0.39, "ωB97M-V on a cluster": 0.01}, "agreement": "The slab's 3 methods with dispersion agree on the sign, and span 0.14 eV, or 74% of r²SCAN+rVV10's value. RPBE, without dispersion, has the opposite sign to r²SCAN+rVV10.", "zero_point_term_to_add_eV": {"r²SCAN+rVV10": 0.06}}, {"quantity": "desorption energy of what leaves", "definition": "The energy of the products apart less that of the path's end. It includes the surface's relaxation afterwards, and no barrier to it was searched for.", "eV": {"r²SCAN+rVV10": 1.15, "HSE06-D3(BJ)": 1.17, "rev-vdW-DF2": 0.86, "RPBE": -0.27, "ωB97M-V on a cluster": null}, "agreement": "The slab's 3 methods with dispersion agree on the sign, and span 0.31 eV, or 27% of r²SCAN+rVV10's value. RPBE, without dispersion, has the opposite sign to r²SCAN+rVV10."}], "notes": ["No rate is given, since the barrier or the vibrations that were calculated don't support one.", "In HSE06-D3(BJ) the atoms' moments differ much from r²SCAN+rVV10's in the surface after the step.", "ωB97M-V on a cluster gave no energy for the surface after the step. A closed shell or a doublet on the cluster can't stand for the slab's spin.", "HSE06-D3(BJ)'s exact exchange is on VASP's coarser grid (PRECFOCK = Fast). "], "states": {"about": "All of these are r²SCAN+rVV10's, unless a key names another method. An atom's number is its place in the cell, and a bonded neighbour is any atom within about 1.3 times the sum of the covalent radii, which at a saddle can be a mere contact. Energies count from the surface before the step, with any arriving gas far away. An imaginary wavenumber is from DFT's curvature along a direction that the optimiser's model gave, so its size is roughly a lower limit. Stiff vibrations are the harmonic ones above 1300 cm⁻¹, of the atoms around the reacting bonds alone. A slab's gap and edges are those of the whole thin slab at its k-points, surface states and underside included, so they aren't the material's own. Where a molecule has no bound empty level, its LUMO is a state of its box. The dipole is the whole cell's, and is positive where its positive end is on top. Bader's charges are from VASP's smooth valence density, in basins that critic2 found, and in tests lay up to 0.23 e from those of our DFT code (about 6% of Si's, and 10% of H's). Bader's charges are left out where their basins were doubtful, and on a slab with covalent bonds between like atoms, where their signs can mislead. Hirshfeld's are on another scale, and are usually several times smaller. ", "in_order": [{"state": "the surface before the step", "is": "a minimum", "lengths_Å": {"Pd112–O115": 1.95, "Pd112–O119": 1.99}, "stiff_vibrations_per_cm": [1380, 1512, 3771], "bonded_neighbours_Å": {"Pd112": "O115 1.95, O119 1.99, O98 1.99, O105 2.16", "O115": "C114 1.27, Pd112 1.95", "O119": "C117 1.30, Pd112 1.99"}, "hirshfeld_charges_e": {"O115": -0.17, "O119": -0.21}, "gap_eV": {"r²SCAN+rVV10": 2.65, "HSE06-D3(BJ)": 4.13}, "band_edges_from_the_vacuum_eV": {"r²SCAN+rVV10": {"highest_filled": -5.85, "lowest_empty": -3.2}, "HSE06-D3(BJ)": {"highest_filled": -6.67, "lowest_empty": -2.54}}, "dipole_e_Å": 0.68}, {"state": "the arriving gas", "is": "a molecule of N₂H₄", "lengths_Å": {"N127–H129": 1.02}, "stiff_vibrations_per_cm": [1328, 1666, 1680, 3418, 3430, 3524, 3530], "bonded_neighbours_Å": {"N127": "H130 1.01, H129 1.02, N128 1.43", "H129": "N127 1.02"}, "bader_charges_e": {"N127": -0.81, "H129": 0.4}, "hirshfeld_charges_e": {"N127": -0.2, "H129": 0.1}, "homo_lumo_gap_eV": {"r²SCAN+rVV10": 5.76, "HSE06-D3(BJ)": 6.31}}, {"state": "the adsorbed complex", "is": "a minimum off the path, the lowest that was found with the gas whole, which may lie at another site", "energy_eV": -1.81, "lengths_Å": {"N127–H129": 1.02, "N127–Pd112": 2.03, "N128–H103": 1.93}, "bonded_neighbours_Å": {"H103": "O100 0.98", "Pd112": "O119 1.98, O115 1.99, O98 2.03, N127 2.03", "N127": "H130 1.02, H129 1.02, N128 1.45, Pd112 2.03", "N128": "H131 1.02, H132 1.02, N127 1.45", "H129": "N127 1.02"}, "bader_charges_e": {"H103": 0.67, "Pd112": 0.88, "N127": -0.82, "N128": -0.84, "H129": 0.52, "sum over the atoms from the gas": 0.29}, "hirshfeld_charges_e": {"H103": 0.12, "N127": -0.09, "N128": -0.12, "H129": 0.1}, "gap_eV": {"r²SCAN+rVV10": 3.08, "HSE06-D3(BJ)": 4.36}, "dipole_e_Å": 0.53, "other_bonds_since_the_reactants": "O105–Pd112 parted"}, {"state": "the path's start", "is": "a minimum", "energy_eV": -1.67, "lengths_Å": {"H129–O119": 2.33, "Pd112–N127": 2.03, "N127–H129": 1.02, "Pd112–O115": 1.99, "Pd112–O119": 1.98}, "other_bonds_since_the_reactants": "O105–Pd112 parted"}, {"state": "the saddle", "is": "a saddle", "energy_eV": -0.18, "lengths_Å": {"H129–O119": 1.03, "Pd112–N127": 1.98, "N127–H129": 1.78, "Pd112–O115": 2.1, "Pd112–O119": 2.06}, "angles_deg": {"N127–H129–O119": 123, "Pd112–O119–H129": 87, "H129–N127–Pd112": 73, "O115–Pd112–N127": 166, "O119–Pd112–N127": 76}, "bonded_neighbours_Å": {"Pd112": "N127 1.98, O98 2.02, O119 2.06, O115 2.10", "O115": "C114 1.25, Pd112 2.10", "O119": "H129 1.03, C117 1.36, Pd112 2.06", "N127": "H130 1.02, N128 1.42, Pd112 1.98", "H129": "O119 1.03"}, "hirshfeld_charges_e": {"O115": -0.21, "O119": -0.14, "N127": -0.19, "H129": 0.12}, "gap_eV": {"r²SCAN+rVV10": 2.5, "HSE06-D3(BJ)": 3.58}, "dipole_e_Å": 0.73, "other_bonds_since_the_reactants": "O105–Pd112 parted"}, {"state": "the path's end", "is": "a minimum", "energy_eV": -0.19, "lengths_Å": {"H129–O119": 1.0, "Pd112–N127": 1.97, "N127–H129": 1.99, "Pd112–O115": 2.11, "Pd112–O119": 2.07}, "bonded_neighbours_Å": {"Pd112": "N127 1.97, O98 2.03, O119 2.07, O115 2.11", "O115": "C114 1.25, Pd112 2.11", "O119": "H129 1.00, C117 1.37, Pd112 2.07", "N127": "H130 1.02, N128 1.42, Pd112 1.97", "H129": "O119 1.00"}, "hirshfeld_charges_e": {"O115": -0.21, "O119": -0.13, "N127": -0.21, "H129": 0.14}, "gap_eV": {"r²SCAN+rVV10": 2.43, "HSE06-D3(BJ)": 3.45}, "dipole_e_Å": 0.74, "other_bonds_since_the_reactants": "O105–Pd112 parted"}, {"state": "the surface after the step", "is": "a minimum", "lengths_Å": {"Pd112–N127": 1.87}, "stiff_vibrations_per_cm": [1347, 1514, 1636, 3372, 3419, 3450, 3595], "bonded_neighbours_Å": {"Pd112": "N127 1.87, O98 1.97", "N127": "H130 1.03, N128 1.31, Pd112 1.87"}, "bader_charges_e": {"Pd112": 0.4, "N127": -0.5}, "hirshfeld_charges_e": {"N127": -0.09}, "gap_eV": {"r²SCAN+rVV10": 1.3, "HSE06-D3(BJ)": 2.48}, "band_edges_from_the_vacuum_eV": {"r²SCAN+rVV10": {"highest_filled": -5.42, "lowest_empty": -4.13}, "HSE06-D3(BJ)": {"highest_filled": -6.05, "lowest_empty": -3.56}}, "dipole_e_Å": 0.3, "other_bonds_since_the_reactants": "O105–Pd112 parted"}, {"state": "the leaving gas", "is": "a molecule of C₅H₈O₂", "lengths_Å": {"H129–O119": 1.03}, "stiff_vibrations_per_cm": [1337, 1554, 1630, 2624], "bonded_neighbours_Å": {"O115": "C114 1.25", "O119": "H129 1.03, C117 1.32", "H129": "O119 1.03"}, "hirshfeld_charges_e": {"O115": -0.23, "O119": -0.17, "H129": 0.11}, "homo_lumo_gap_eV": {"r²SCAN+rVV10": 4.07, "HSE06-D3(BJ)": 4.95}}]}, "structures": {"about": "Positions in Å of the reacting groups and the atoms that hold them, with the vacuum along +z. The slab is periodic in its plane, so two bonded atoms may be printed a cell apart. The minima and saddles are r²SCAN+rVV10's.", "the path's start": "O98 1.49 11.47 13.81; Pd112 0.38 10.53 15.25; C113 2.49 6.88 15.73; C114 1.42 7.93 15.81; O115 1.73 9.07 15.33; C116 0.20 7.57 16.40; C117 -0.88 8.40 16.68; C118 -2.13 7.85 17.29; O119 -0.93 9.67 16.46; H120 2.12 6.04 15.13; H121 3.40 7.28 15.29; H122 2.71 6.48 16.73; H123 0.09 6.53 16.67; H124 -2.42 8.45 18.15; H125 -2.01 6.81 17.59; H126 -2.93 7.92 16.55; N127 -1.05 11.96 15.09; N128 -0.97 13.27 15.70; H129 -1.91 11.52 15.43; H130 -1.19 12.15 14.09; H131 -0.11 13.71 15.36; H132 -0.87 13.13 16.71", "the saddle": "O98 1.51 11.51 13.78; Pd112 0.56 10.60 15.31; C113 2.56 6.79 15.75; C114 1.58 7.91 15.80; O115 1.97 9.05 15.46; C116 0.23 7.56 16.19; C117 -0.81 8.36 16.55; C118 -2.18 7.89 16.81; O119 -0.61 9.69 16.74; H120 2.23 6.06 15.01; H121 3.55 7.15 15.48; H122 2.59 6.27 16.71; H123 0.02 6.49 16.17; H124 -2.52 8.21 17.80; H125 -2.25 6.80 16.73; H126 -2.86 8.33 16.07; N127 -1.07 11.71 15.36; N128 -0.99 13.11 15.63; H129 -1.35 10.34 16.46; H130 -1.51 11.65 14.44; H131 -0.20 13.55 15.14; H132 -0.85 13.24 16.63", "the path's end": "O98 1.48 11.50 13.80; Pd112 0.50 10.54 15.30; C113 2.62 6.76 15.72; C114 1.60 7.86 15.78; O115 1.94 9.01 15.45; C116 0.26 7.45 16.18; C117 -0.81 8.20 16.52; C118 -2.17 7.69 16.78; O119 -0.66 9.55 16.70; H120 2.29 6.03 14.97; H121 3.59 7.16 15.44; H122 2.67 6.24 16.68; H123 0.09 6.38 16.16; H124 -2.52 8.01 17.76; H125 -2.19 6.60 16.71; H126 -2.86 8.09 16.02; N127 -1.10 11.69 15.35; N128 -0.97 13.08 15.58; H129 -1.46 10.11 16.51; H130 -1.52 11.62 14.43; H131 -0.20 13.50 15.05; H132 -0.78 13.23 16.57"}, "notes_on_the_results": {"doubts": ["One of the potential's lowest adsorbed complexes reacted as DFT relaxed it, by this step or another, so there may be a way with no barrier, or a deeper well before the saddle.", "This path's product lies 0.7 eV above the lowest that was found in r²SCAN+rVV10, so the rise to it is this path's alone, and the step's may be far lower."]}, "run_times": ["search for the lowest product with the learned potential PET-MAD and D3(BJ), 2 runs (132 to 141 atoms): 769 to 795 s each on 16 vCPUs (AMD EPYC, Intel Xeon).", "first guesses at the step's saddles with the learned potential PET-MAD and D3(BJ), 2 runs (132 to 141 atoms): 463 to 609 s each on 16 vCPUs (AMD EPYC, Intel Xeon).", "relaxations with a learned potential, and not DFT, 3 runs (117 to 132 atoms): 41 to 63 s each on one shared H100.", "checks of the proposed structures with the learned potential PET-MAD and D3(BJ), 3 runs (132 to 141 atoms): 154 to 670 s each on 8 vCPUs (AMD EPYC, Intel Xeon).", "search for the step's paths with the learned potential PET-MAD and D3(BJ) (132 atoms): 5,181 s on 16 vCPUs (Intel Xeon).", "searches for saddles and their ends with a learned potential, and not DFT, 3 runs (132 atoms): 26 to 911 s each on one shared H100.", "single points of a molecule or a capped cluster in HSE06-D3(BJ), ωB97M-V, r²SCAN+rVV10, in a triple-zeta basis, in PySCF, 4 runs (23 to 29 atoms): 262 to 556 s each on 16 vCPUs (AMD EPYC).", "single points of a molecule or a capped cluster in HSE06-D3(BJ), ωB97M-V, r²SCAN+rVV10, in a triple-zeta basis, in PySCF, 2 runs (6 to 15 atoms): 22 to 71 s each on 8 vCPUs (AMD EPYC)."]}